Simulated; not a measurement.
{"formula": "Sr5Ge2N6", "space_group": "C2/c", "property": "point defect", "of": {"defect": "Sm on Sr's site", "site": ["Sr", "8f", 0.1553, 0.4122, 0.7155]}, "method": {"name": "HSE06 supercell at one k-point, with the atoms held where r²SCAN left them after a search in PBEsol, and corrected for its size, with the 4f electrons of Sm held in the core, as many as Sm³⁺ has", "program": "VASP 6.6.1, with our DFT code for the band gap and the permittivities, and pydefect 0.10.1 for the correction", "known_error": "This sort of defect wasn't checked systematically, but donors' levels deeper than 0.1 eV were 0.3 eV from measured ones on average, and anion vacancies' 0.5 eV; any level at which the 4f shell of Sm gains or loses an electron is missing, and so is any charge that needs one."}, "notes": ["Charges from +1 to −1 were calculated, in a supercell of 78 atoms whose images lie 10.4 Å apart. There, at one mean-value k-point, away from Γ, VASP relaxed twelve defect structures with PBEsol, and then, with r²SCAN, the best at each charge that the defect held. A relaxation stops, often at its first step in the second functional, once it is predicted to gain under 4 meV more in the first or 8 meV in the second, and that gain is counted. One that runs out of steps may have up to 50 meV left. The size correction (after Kumagai and Oba) uses a static permittivity of 17 to 37 by axis. Of three sites it is on the one that is lowest at a charge of +1, by 0.42 and 0.62 eV in PBEsol. Its other charges were started only there, and on another site its levels may differ.", "Only the nearest neighbours are listed, so longer bonds may be left out.", "The remaining notes are on the crystal's structure and ground state.", "The gap in r²SCAN is typically 20 to 30% too narrow, by our tests."], "caution": "Some of these results are doubtful; see the notes after them.", "values": {"host_band_gap_eV": 2.51, "stable_charges": [1, 0], "transition_levels": [{"charges": "+1/0", "above_valence_band_eV": 2.51, "below_conduction_band_eV": 0.0, "kind": "shallow donor"}]}, "structure": {"cell": {"a": 10.381, "b": 6.556, "c": 13.561, "beta": 100.17}, "sites": [["Sr", "4e", 0, 0.1215, 0.25], ["Sr", "8f", 0.0581, 0.2344, 0.9968], ["Sr", "8f", 0.1553, 0.4122, 0.7155], ["Ge", "8f", 0.223, 0.3746, 0.4239], ["N", "8f", 0.0564, 0.4613, 0.373], ["N", "8f", 0.1484, 0.0435, 0.6483], ["N", "8f", 0.2169, 0.0744, 0.4364]], "relaxed_in": "r²SCAN", "starting_structure": "a calculated one from the Materials Project"}, "ground_state": {"method": "r²SCAN", "program": "our DFT code", "energy_above_hull_meV_per_atom": 0, "magnetic_order": "none"}, "notes_on_the_results": {"notes": ["VASP then ran HSE06 on two of the defect's structures and on the perfect cell, with the atoms held. Those are the states that were stable in r²SCAN or might become so, and the hybrid hasn't tested any other charge. The valence-band top is the perfect cell's highest level, moved by r²SCAN's step from its k-point to the true top, and the gap of 2.5 eV is HSE06's by our DFT code.", "As the Fermi level rises through the gap, the defect's charge goes from +1 to 0. (+1/0) is shallow: no deeper state of its electron was found, and a hydrogen-like model with a calculated band mass of 0.31 free-electron masses binds it by under 0.01 eV. No negative state was found to be stable in the gap.", "Counting from the valence-band top, the study from r²SCAN's energies, in the same gap, has (+1/0) shallow, under 0.01 eV from the conduction-band bottom by a hydrogen-like model.", "At a charge of +1, it has 5 N at 2.31 to 2.56 Å, where Sr had 5 N at 2.46 to 2.66 Å.", "The 4f electrons of Sm are held in the core, so any band edge, level or trapping that they would bring is left out. At a charge of −1 the extra electrons spread widely from each of the search's usual starting structures that settled in PBEsol, whose conduction band lies too low. So four distorted starting structures were relaxed again at a k-point where that band lies 0.55 eV higher. None gave a settled structure with those electrons localised in the gap. A DX centre isn't ruled out.", "A shallow level's depth isn't the hybrid's own, since the model takes its mass and permittivity from the study in r²SCAN. HSE06 often makes so wide a gap too narrow, by a few tenths of an eV or, in the widest, by over 2 eV, so levels may lie further from one edge or both than is given, and one just inside the true gap may be missed."]}, "run_times": {"this_property": ["Our DFT code, r²SCAN single point (26 atoms, 24 k-points): 23 s on 4 vCPUs (AMD EPYC).", "Our DFT code, HSE06 single point with band energies (26 atoms, 30 k-points, bands at 3 k-points): 4.0 min on 16 vCPUs (AMD EPYC).", "Our DFT code, r²SCAN single point with band energies (26 atoms, 50 k-points, bands at 4 k-points): 26 s on 16 vCPUs (Intel Xeon).", "Our DFT code, r²SCAN DFPT Γ-point phonons, permittivity and Born charges with their ground state (26 atoms, 32 k-points, further k-points of its own for the field's response): 2.4 min on 16 vCPUs (AMD EPYC).", "Our DFT code, r²SCAN DFPT Γ-point phonons with their ground state (26 atoms, 147 k-points): 4.1 min on 16 vCPUs (AMD EPYC).", "pydefect, finite-size charge corrections, 15 runs: 2 to 4 s each on 4 vCPUs (AMD EPYC), summing to 45 s.", "Its runs, timed or not, include those on the perfect crystal, and the semilocal search for the defect's structures."]}}